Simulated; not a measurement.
{"formula": "CsCe2Br7", "space_group": "Pnma", "property": "band gap and magnetic moments under pressure", "method": {"name": "r²SCAN+U (U = 1 eV on Ce), from cells of slightly less and more volume with the shape and atoms relaxed, at 0 K", "program": "dft", "known_error": "In our tests of r²SCAN on nine mostly stiff crystals without moments, the gap's dE/d ln V was on average 1.0 eV from the measured one and its dE/dP 7 meV per GPa, though a soft crystal's error per GPa can be many times that, and those tests say nothing of a magnet's slopes."}, "notes": ["The remaining notes are on the crystal's structure and ground state.", "In our tests on UO₂, CeO₂ and CeF₃, the gap in r²SCAN+U was about 1 to 3 eV too narrow (against the measured gaps in Chen and Kaltsoyannis, J. Phys. Chem. C 126, 11426, 2022; Lukens et al., Chemical Science, 2023; and Itoh et al., Journal of Luminescence, 2009).", "r²SCAN+U can choose the wrong magnetic order, or give one to a crystal that really has none."], "caution": "Some of these results are doubtful; see the notes after them.", "values": {"gap_slope_with_pressure_meV_per_GPa": -33.1, "gap_slope_with_log_volume_eV": 0.35, "least_direct_gap_slope_with_log_volume_eV": 0.35, "log_moment_slope_with_log_volume": 0.01, "hydrostatic_bulk_modulus_GPa": 10.6}, "structure": {"cell": {"a": 14.091, "b": 7.636, "c": 13.926}, "sites": [["Cs", "4c", 0.0494, 0.25, 0.192], ["Ce", "4c", 0.2372, 0.25, 0.5381], ["Ce", "4c", 0.251, 0.25, 0.8397], ["Br", "4c", 0.3988, 0.25, 0.6849], ["Br", "8d", 0.1152, 0.0099, 0.4195], ["Br", "8d", 0.1275, 0.01, 0.9579], ["Br", "8d", 0.1742, 0.0035, 0.691]], "relaxed_in": "r²SCAN+U (U = 1 eV on Ce)", "starting_structure": "a measured one from the Crystallography Open Database"}, "ground_state": {"method": "r²SCAN+U", "program": "dft", "energy_above_hull_meV_per_atom": 0, "band_gap_eV": 1.91, "magnetic_order": "ferromagnetic", "kind_of_order_is_decided_in_this_method": false}, "notes_on_the_results": {"notes": ["With 2% less and more volume (steps of 0.02 in ln V), and the shape and atoms relaxed, in the same magnetic order, the pressure changes by +0.23 and −0.19 GPa, which is a bulk modulus of 10.6 GPa. Each 1% of volume changes a by 0.79%, b by 0.16% and c by 0.05%.", "The r²SCAN+U gap changes by −8 meV when squeezed and by +6 meV when stretched, so dE/d ln V is 0.35 eV and dE/dP is −33.1 meV per GPa.", "The gap stays direct, so the least direct gap has nearly the same slope.", "The integral of the spin density's size, which is 0.22 μB per atom, changes by −0.03% when squeezed and by +0.02% when stretched, so d ln m/d ln V is 0.01. The net moment doesn't change.", "A slope of under 1 eV in the volume is within the method's error, so even its sign is unsure.", "The remaining notes are on the crystal's structure and ground state.", "The magnetic order is undecided, since the lowest states are too close to rank with confidence."]}, "run_times": {"this_property": ["r²SCAN+U relaxation in a fixed cell, 6 runs (40 atoms, 24 k-points, spin-polarised): from 10 min (2 steps) to 21 min (3 steps) on 16 vCPUs, summing to 89 min.", "r²SCAN+U single point with band energies, 3 runs (40 atoms, 24 k-points, spin-polarised): from 7.0 min to 9.8 min (both of those: bands at 16 k-points) on 16 vCPUs, summing to 26 min.", "Together these used 31 vCPU-hours."]}}